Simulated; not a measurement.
{"property": "binding energies and charge levels of a defect pair", "host": "rutile SnO₂", "formula": "SnO2", "space_group": "P4_2/mnm", "defect": "Ga on a site of Sn next to N on a site of O", "symbol": "Ga_Sn–N_O", "method": "The defects' values and the gaps are calculated by DFT, and not measured. The main ones are the hybrid HSE06's, with PBE0's and r²SCAN's beside them where those were obtained. The program is the DFT code (and for some runs version 0.2.0), a plane-wave PAW code, at 420 eV, with one mean-value k-point in each supercell. In every functional the cell is held at r²SCAN's lattice, and the host's sites and the distances between them are r²SCAN's. At each charge r²SCAN relaxed many starts in the small cell (sites, bonds made or broken, spins and random moves), and the best of those in the main cell. HSE06 then relaxed the best few at the charges that might be stable, with further starts where a carrier might settle on one atom. PBE0, whose gap is wider, relaxed HSE06's lowest states again. Charged cells have Kumagai and Oba's correction (Phys. Rev. B 89, 195205), by our own code, with the static permittivity. Band edges are the perfect crystal's in the same functional, a hybrid's from a coarse mesh plus r²SCAN's change to a fine one, and they aren't shifted to the measured gap. As a check of the size, r²SCAN's lowest structures were relaxed again in the large cell. There is no spin–orbit coupling, dispersion term or vibrational energy. Each run's spin is collinear and fixed. Open shells with no net spin were tried only on dangling bonds in a covalent crystal, or where some moments had turned over by themselves. Holes on separate anions were mostly tried only with parallel spins, so their net spin is undecided.", "known_error": "Against 60 measured levels of pairs, most of them in Si and none a deep one in an oxide, this method's HSE06 missed by 0.09 eV on average and by at most 0.42, so close levels or spins may be in the wrong order, and 14 of the 60 came out metastable or at or beyond a band's edge. Against 18 measured binding energies HSE06 missed by 0.21 eV on average and by at most 0.74, nearly always binding too strongly. Other functionals' values weren't checked against measurements. Levels in wide-gap oxides and nitrides are probably less sure, since they move with the share of exact exchange. The large cell moved about 95% of r²SCAN's levels and bindings by 0.09 eV or less, though it tends to move a layered host's further. Searching 61 defects again, with three times the random moves, found a lower state in HSE06 for 5 of them, by 0.2 to 0.5 eV, and at 7 of 183 stable charges.", "definitions": "The two parts are nearest neighbours of their kinds of site, except where an atom has left its site and joins them, and an interstitial lies beside its partner or on an atom beside it. A binding energy is the separate parts' energy less the pair's, so it's positive where they attract. At a fixed charge the parts share it in the cheapest way that their counted states allow, which may leave a hole (h⁺) or an electron (e⁻) to the crystal. At a given Fermi level each has its own stable charge, and electrons come and go at that level. A neutral defect is the lowest of its neutral state and its charged ones with their carriers given to the crystal, at the band's edge or self-trapped. Each charge has the lowest sites, shape and spin that were found for it, so a level may join states on unlike sites. Levels are thermodynamic. Stable charges, structures and unlabelled values are HSE06's. A level at or just beyond an edge is of a localised state, and may lie inside the real gap, above all where HSE06's is too narrow. Another functional's values are for the same charges, from its own valence band, and may lie outside its own gap. They're left out where no such state was obtained in it, or its lowest isn't counted. A state isn't counted if a carrier has over 30% of its weight spread on the far half of the atoms, so shallow, hydrogen-like levels are missing, and such a donor or acceptor shows as charged across the gap. Nor is one in which the host breaks down at an extreme charge, by joining its anions with more holes than the parts bring or by further atoms leaving their sites, though most that have a milder charge's shape do count, as do most pairs with v_O at +2. Such states weren't searched in full. A state's energy is its cell's less the perfect cell's, with its electrons exchanged at the valence band's top and no reservoir for its atoms. Its nearest atoms are in Å from its middle. An atom's moment is the spin in its share of the cell, which can be a neighbour's dangling bond's. A small v is a vacancy.", "notes_with_values_in_HSE06_unless_they_name_another_method": ["Some of these results are doubtful; see the notes after them."], "band_gap_eV": {"HSE06": 2.84, "PBE0": 3.55, "r2SCAN": 1.77}, "binding_energies": {"at_fixed_charge": [{"reaction": "Ga_Sn(0) + N_O(+4) → Ga_Sn–N_O(+4)", "doubt": "Undecided, since in HSE06 it would move by -0.8 eV with the rearranged states that aren't counted.", "binding_eV": {"HSE06": 4.48, "PBE0": 4.48, "r2SCAN": 4.02, "r2SCAN_in_the_large_cell": 4.03}}, {"reaction": "Ga_Sn(-1) + N_O(+4) → Ga_Sn–N_O(+3)", "doubt": "Undecided, since in HSE06 it would move by -0.7 eV with the rearranged states that aren't counted.", "binding_eV": {"HSE06": 3.89, "PBE0": 3.9, "r2SCAN": 3.84, "r2SCAN_in_the_large_cell": 3.88}}, {"reaction": "Ga_Sn(-1) + N_O(0) → Ga_Sn–N_O(-1)", "binding_eV": {"HSE06": 0.1, "PBE0": 0.1, "r2SCAN": 0.11, "r2SCAN_in_the_large_cell": 0.11}}], "by_fermi_level_in_HSE06": [{"fermi_level": "the valence band's top", "reaction": "Ga_Sn(+1) + N_O(+5) + 2 e⁻ → Ga_Sn–N_O(+4)", "doubt": "Undecided, since in HSE06 it would move by -1.2 eV with the rearranged states that aren't counted.", "binding_eV": {"HSE06": 3.81}}, {"fermi_level": "mid-gap", "reaction": "Ga_Sn(-1) + N_O(0) → Ga_Sn–N_O(+3) + 4 e⁻", "binding_eV": {"HSE06": 1.31}}, {"fermi_level": "the conduction band's bottom", "reaction": "Ga_Sn(-1) + N_O(-1) → Ga_Sn–N_O(-1) + e⁻", "binding_eV": {"HSE06": -0.26}}], "between_neutral_defects_in_HSE06": {"binding_eV": {"HSE06": 0.58}, "with_their_carriers_in_the_crystal": []}}, "stable_charges_in_HSE06": [4, 3, -1], "charge_transition_levels": [{"transition": "(+4/+3)", "above_valence_band_eV": {"HSE06": 1.27, "PBE0": 1.66, "r2SCAN": 0.33, "r2SCAN_in_the_large_cell": 0.28}, "below_conduction_band_in_HSE06_eV": 1.57}, {"transition": "(+3/-1)", "above_valence_band_eV": {"HSE06": 1.72, "PBE0": 2.11, "r2SCAN": 0.72, "r2SCAN_in_the_large_cell": 0.73}, "below_conduction_band_in_HSE06_eV": 1.12}], "levels_of_metastable_charges_between": [{"transition": "(+3/+2)", "above_valence_band_eV": {"HSE06": 1.98, "r2SCAN": 1.03}, "below_conduction_band_in_HSE06_eV": 0.86}, {"transition": "(+2/+1)", "above_valence_band_eV": {"HSE06": 1.78, "r2SCAN": 0.75}, "below_conduction_band_in_HSE06_eV": 1.07}, {"transition": "(+1/0)", "above_valence_band_eV": {"HSE06": 1.97, "r2SCAN": 0.8}, "below_conduction_band_in_HSE06_eV": 0.87}, {"transition": "(0/-1)", "above_valence_band_eV": {"HSE06": 1.16, "r2SCAN": 0.31}, "below_conduction_band_in_HSE06_eV": 1.68}], "parts_alone": {"Ga_Sn": {"stable_charges_in_HSE06": [1, 0, -1], "charge_transition_levels": [{"transition": "(+1/0)", "above_valence_band_eV": {"HSE06": 0.36, "PBE0": 0.75}, "below_conduction_band_in_HSE06_eV": 2.48}, {"transition": "(0/-1)", "above_valence_band_eV": {"HSE06": 0.68, "PBE0": 1.08, "r2SCAN": 0.15, "r2SCAN_in_the_large_cell": 0.14}, "below_conduction_band_in_HSE06_eV": 2.16}]}, "N_O": {"stable_charges_in_HSE06": [5, 4, 0, -1], "charge_transition_levels": [{"transition": "(+5/+4)", "above_valence_band_eV": {"HSE06": 0.32, "PBE0": 0.7, "r2SCAN": -0.57, "r2SCAN_in_the_large_cell": -0.71}, "below_conduction_band_in_HSE06_eV": 2.53}, {"transition": "(+4/0)", "above_valence_band_eV": {"HSE06": 0.78, "PBE0": 1.16, "r2SCAN": -0.21, "r2SCAN_in_the_large_cell": -0.22}, "below_conduction_band_in_HSE06_eV": 2.07}, {"transition": "(0/-1)", "above_valence_band_eV": {"HSE06": 2.48, "PBE0": 2.88, "r2SCAN": 1.65, "r2SCAN_in_the_large_cell": 1.64}, "below_conduction_band_in_HSE06_eV": 0.36}], "levels_of_metastable_charges_between": [{"transition": "(+4/+3)", "above_valence_band_eV": {"HSE06": 1.03, "PBE0": 1.41, "r2SCAN": -0.06, "r2SCAN_in_the_large_cell": -0.11}, "below_conduction_band_in_HSE06_eV": 1.81}, {"transition": "(+3/+2)", "above_valence_band_eV": {"HSE06": 0.74, "PBE0": 1.13, "r2SCAN": -0.14, "r2SCAN_in_the_large_cell": -0.16}, "below_conduction_band_in_HSE06_eV": 2.1}, {"transition": "(+2/+1)", "above_valence_band_eV": {"HSE06": 1.02, "PBE0": 1.4, "r2SCAN": -0.22}, "below_conduction_band_in_HSE06_eV": 1.82}, {"transition": "(+1/0)", "above_valence_band_eV": {"HSE06": 0.32, "PBE0": 0.7, "r2SCAN": -0.42}, "below_conduction_band_in_HSE06_eV": 2.53}]}}, "states": [{"method": "HSE06", "charge": 6, "stable_for_fermi_levels_eV": null, "net_spin_μB": 0, "structure": "One N lies between the sites, with 3 O at 1.21 to 1.28 Å. One Ga lies between the sites, with 4 O at 1.79 to 1.94 Å. A 3-fold site of O is empty, 2.30 Å from the N and 3.12 Å from the Ga. A 6-fold site of Sn is empty, 1.87 Å from the N and 1.50 Å from the Ga. The two empty sites are 2.07 Å apart. Those two atoms are 3.33 Å apart. Of the host's other atoms, these have drawn apart: Sn–O from 2.07 to 2.71 Å and Sn–O from 2.07 to 2.69 Å.", "energy_eV": {"HSE06": 2425.563}, "of_which_Kumagai_Oba_correction_eV": 4.611}, {"method": "HSE06", "charge": 5, "stable_for_fermi_levels_eV": null, "net_spin_μB": 1, "structure": "One N lies between the sites, with 3 O at 1.28 to 1.38 Å. One Ga lies between the sites, with 4 O at 1.79 to 1.96 Å. A 3-fold site of O is empty, 2.13 Å from the N and 3.09 Å from the Ga. A 6-fold site of Sn is empty, 1.74 Å from the N and 1.47 Å from the Ga. The two empty sites are 2.07 Å apart. Those two atoms are 3.19 Å apart. Its largest moments, in μB, are 0.47 on N, 0.18 on O and 0.18 on O.", "energy_eV": {"HSE06": 2425.893}, "of_which_Kumagai_Oba_correction_eV": 3.131}, {"method": "HSE06", "charge": 4, "stable_for_fermi_levels_eV": [0.0, 1.27], "net_spin_μB": 0, "structure": "One N lies between the sites, with 2 O at 1.25 Å. One Ga lies between the sites, with 4 O at 1.78 to 1.93 Å. A 3-fold site of O is empty, 1.98 Å from the N and 3.15 Å from the Ga. A 6-fold site of Sn is empty, 1.30 Å from the N and 1.54 Å from the Ga. The two empty sites are 2.07 Å apart. Those two atoms are 2.84 Å apart.", "energy_eV": {"HSE06": 2424.954}, "of_which_Kumagai_Oba_correction_eV": 1.947, "nearest_atoms": ["N 0.09 1.11 -0.52", "Ga 0.43 -1.70 -0.36", "O 1.33 1.29 -0.51", "O -0.41 0.98 -1.66", "O -1.35 -1.66 -0.35", "O 1.15 -1.11 1.24", "O 1.17 -1.17 -1.96", "O 1.53 -3.28 -0.35", "Sn 0.33 -0.33 2.93", "Sn -2.38 2.41 1.23", "O -1.32 3.20 -0.34", "O 1.57 1.28 2.76", "O -3.04 1.25 2.77", "O -1.25 3.06 2.77", "O -3.04 1.27 -0.34", "O -1.25 -1.60 2.78"], "next_state_found": {"method": "HSE06", "higher_by_eV": {"HSE06": 0.18}, "net_spin_μB": 0, "structure": "One O lies between the sites, with 1 N at 1.21 Å, 3 O at 2.12 to 2.68 Å and 1 Sn at 2.52 Å. One N lies between the sites, with 2 O at 1.21 to 1.27 Å and 1 Sn at 2.40 Å. One Ga lies between the sites, with 4 O at 1.78 to 1.94 Å. A 3-fold site of O is empty, 1.85 Å from the O, 2.78 Å from the N and 3.14 Å from the Ga. A 6-fold site of Sn is empty, 1.57 Å from the O, 1.66 Å from the N and 1.54 Å from the Ga. A 3-fold site of O is empty, 1.11 Å from the O, 1.17 Å from the N and 3.22 Å from the Ga."}}, {"method": "HSE06", "charge": 3, "stable_for_fermi_levels_eV": [1.27, 1.72], "net_spin_μB": 1, "structure": "One N lies 0.97 Å from a 6-fold site of Sn, with 2 O at 1.33 to 1.35 Å and 1 Ga at 2.14 Å. One Ga lies between the sites, with 4 O at 1.80 to 2.15 Å and 1 N at 2.14 Å. A 3-fold site of O is empty, 2.08 Å from the N and 2.88 Å from the Ga. Those two atoms are 2.14 Å apart. Its largest moments, in μB, are 0.60 on N and 0.21 on O.", "energy_eV": {"HSE06": 2426.223}, "of_which_Kumagai_Oba_correction_eV": 1.053, "nearest_atoms": ["N 0.22 0.70 -0.72", "Ga 0.47 -1.40 -0.44", "O 1.39 1.31 -0.61", "O -0.39 0.93 -1.90", "O -1.29 -1.76 -0.44", "O 1.21 -1.15 1.22", "O 1.22 -1.25 -2.11", "O 1.52 -3.28 -0.42", "Sn 0.37 -0.38 2.88", "Sn -2.34 2.34 1.15", "O 1.59 1.23 2.70", "O -1.20 3.00 2.69", "O -3.00 1.19 2.70", "O -2.98 1.20 -0.41", "O -1.24 3.10 -0.39", "O -1.21 -1.65 2.71"], "next_state_found": {"method": "HSE06", "higher_by_eV": {"HSE06": 1.37}, "net_spin_μB": 1, "structure": "One O lies between the sites, with 1 N at 1.13 Å, 5 O at 2.42 to 2.98 Å, 1 Ga at 2.86 Å and 1 Sn at 3.00 Å. One Ga lies between the sites, with 4 O at 1.78 to 1.96 Å. One N lies 0.43 Å from a 3-fold site of O, with 1 O at 1.13 Å and 2 Sn at 2.43 to 2.49 Å. A 6-fold site of Sn is empty, 1.44 Å from the O, 1.48 Å from the Ga and 1.88 Å from the N. A 3-fold site of O is empty, 1.47 Å from the O, 3.15 Å from the Ga and 2.52 Å from the N. The two empty sites are 2.06 Å apart. Its largest moments, in μB, are 0.48 on N and 0.36 on O."}}, {"method": "HSE06", "charge": 2, "stable_for_fermi_levels_eV": null, "net_spin_μB": 0, "structure": "One N lies between the sites, with 2 O at 1.42 to 1.48 Å and 1 Ga at 1.91 Å. One Ga lies 0.83 Å from a 6-fold site of Sn, with 3 O at 1.82 to 1.84 Å and 1 N at 1.91 Å. A 3-fold site of O is empty, 1.91 Å from the N and 2.60 Å from the Ga. Those two atoms are 1.91 Å apart.", "energy_eV": {"HSE06": 2428.201}, "of_which_Kumagai_Oba_correction_eV": 0.411}, {"method": "HSE06", "charge": 1, "stable_for_fermi_levels_eV": null, "net_spin_μB": 1, "structure": "One O lies between the sites, with 1 N at 1.34 Å, 1 Ga at 2.02 Å, 3 Sn at 2.47 to 3.06 Å and 5 O at 2.59 to 2.82 Å. One Ga lies 0.40 Å from a 6-fold site of Sn, with 5 O at 1.85 to 2.08 Å. One N lies 0.43 Å from a 3-fold site of O, with 1 O at 1.34 Å and 2 Sn at 2.15 to 2.17 Å. A 3-fold site of O is empty, 1.33 Å from the O, 2.36 Å from the Ga and 2.66 Å from the N. Its largest moments, in μB, are 0.72 on N and 0.21 on O.", "energy_eV": {"HSE06": 2429.977}, "of_which_Kumagai_Oba_correction_eV": 0.073}, {"method": "HSE06", "charge": 0, "stable_for_fermi_levels_eV": null, "net_spin_μB": 2, "structure": "One Ga lies on a 6-fold site of Sn, with 5 O at 1.88 to 2.03 Å. One N lies on a 3-fold site of O, with 2 Sn at 2.12 to 2.14 Å, 1 Ga at 2.54 Å and 3 O at 2.73 to 2.74 Å. Those two atoms are 2.54 Å apart. Its largest moments, in μB, are 1.75 on N.", "energy_eV": {"HSE06": 2431.952}, "of_which_Kumagai_Oba_correction_eV": 0}, {"method": "HSE06", "charge": -1, "stable_for_fermi_levels_eV": [1.72, 2.84], "net_spin_μB": 1, "structure": "One N lies on a 3-fold site of O, with 1 Ga at 2.03 Å, 2 Sn at 2.11 Å and 1 O at 2.71 Å. One Ga lies on a 6-fold site of Sn, with 5 O at 1.98 to 2.03 Å and 1 N at 2.03 Å. Those two atoms are 2.03 Å apart. Its largest moments, in μB, are 0.94 on N.", "energy_eV": {"HSE06": 2433.115}, "of_which_Kumagai_Oba_correction_eV": 0.244, "nearest_atoms": ["N 0.72 0.72 0.00", "Ga -0.72 -0.72 0.00", "O -2.12 -2.11 0.00", "O -1.61 0.22 -1.57", "O 0.22 -1.61 -1.57", "O -1.61 0.22 1.57", "O 0.22 -1.61 1.57", "Sn 1.69 1.69 -1.60", "Sn 1.69 1.69 1.60", "O 2.64 2.63 0.00"], "next_state_found": {"method": "HSE06", "higher_by_eV": {"HSE06": 0.05}, "net_spin_μB": 1, "structure": "One Ga lies on a 6-fold site of Sn, with 5 O at 1.99 to 2.05 Å and 1 N at 2.02 Å. One N lies on a 3-fold site of O, with 1 Ga at 2.02 Å, 2 Sn at 2.09 to 2.11 Å and 1 O at 2.61 Å. Those two atoms are 2.02 Å apart. Its largest moments, in μB, are 0.94 on N."}}, {"method": "HSE06", "charge": -2, "stable_for_fermi_levels_eV": null, "net_spin_μB": 0, "structure": "One Ga lies on a 6-fold site of Sn, with 1 N at 1.91 Å and 5 O at 2.06 to 2.10 Å. One N lies on a 3-fold site of O, with 1 Ga at 1.91 Å and 2 Sn at 2.00 Å. Those two atoms are 1.91 Å apart.", "energy_eV": {"HSE06": 2436.346}, "of_which_Kumagai_Oba_correction_eV": 0.808}], "search": {"charges_tried": [-4, -3, -2, -1, 0, 1, 2, 3, 4, 5, 6], "r2SCAN_relaxations_in_the_small_cell": 549, "r2SCAN_relaxations_in_the_main_cell": 67, "HSE06_relaxations": 34}, "host_crystal": {"lattice": "relaxed in r²SCAN", "primitive_cell_Å": ["0.0000 0.0000 3.2003", "4.7600 0.0000 0.0000", "0.0000 4.7600 0.0000"], "atoms_Å": ["Sn 0.0000 0.0000 0.0000", "Sn 2.3800 2.3800 1.6002", "O 1.4560 1.4560 0.0000", "O 3.3040 3.3040 0.0000", "O 0.9240 3.8361 1.6002", "O 3.8361 0.9240 1.6002"], "static_permittivity_in_r2SCAN_xx_yy_zz": [11.9, 11.9, 9.6], "supercells": {"small": {"atoms": 72, "nearest_image_Å": 9.6}, "main": {"atoms": 120, "nearest_image_Å": 12.4, "matrix": [[-2, 2, -1], [2, -1, -2], [-2, -2, 1]], "k_point": [0.188, -0.23, 0.25]}, "large": {"atoms": 288, "nearest_image_Å": 16.5}}}, "notes_on_the_results": {"notes_with_values_in_HSE06_unless_they_name_another_method": ["Ga_Sn–N_O(+4) fits a point charge poorly, so its correction may be off by 0.2 eV, by a rough estimate.", "Ga_Sn–N_O(+3) has rearranged so that the N lies 0.97 Å from a site of Sn, so its binding and levels aren't those of a plain pair on nearest sites.", "Ga_Sn–N_O(0) has another spin within 0.1 eV, so its spin is undecided.", "N_O(+5) is metastable: in r²SCAN the same atoms are 0.75 eV lower as another defect, which isn't counted and wasn't itself searched. There: One Sn lies between the sites, with 4 O at 1.92 to 2.03 Å and 1 N at 2.33 Å. One N lies 0.76 Å from a 6-fold site of Sn, with 2 O at 1.25 Å and 1 Sn at 2.33 Å. A 3-fold site of O is empty, 3.31 Å from the Sn and 2.03 Å from the N. Those two atoms are 2.33 Å apart.", "N_O(+5) has a charge correction of 3.8 eV, so its energy is less sure.", "N_O(+5) fits a point charge poorly, so its correction may be off by 0.2 eV, by a rough estimate.", "N_O(+4) fits a point charge poorly, so its correction may be off by 0.2 eV, by a rough estimate.", "N_O(+4) has a state in which atoms of the host have joined or left their sites, which isn't counted, whether the host or a guest holds the further holes. It would lie under the less positive charges for a Fermi level below 0.94 eV. The state that is given lies 0.65 eV above it.", "N_O(+5) has a state in which atoms of the host have joined or left their sites, which isn't counted, whether the host or a guest holds the further holes. It would lie under the less positive charges for a Fermi level below 0.92 eV. The state that is given lies 1.19 eV above it."]}, "run_times": ["search of many r²SCAN relaxations, four at a time, in the small cell, 13 runs (72 atoms): 394 to 2,296 s each on 16 vCPUs (AMD EPYC).", "r²SCAN relaxation, in the main cell, 75 runs: 39 to 273 s each on 8 vCPUs (AMD EPYC, Intel Xeon).", "HSE06 band edges, in the primitive cell (6 atoms): 9 s on 32 vCPUs (AMD EPYC).", "r²SCAN band edges, in the primitive cell, 2 runs (6 atoms): 8 s each on 32 vCPUs (AMD EPYC).", "HSE06 relaxation, in the main cell, 35 runs: 6 to 25 s each on one H100.", "r²SCAN relaxation, in the large cell, 5 runs: 4 to 10 s each on one H100.", "PBE0 relaxation, in the main cell, 4 runs: 5 to 7 s each on one H100.", "PBE0 relaxation, in the main cell: 92 s on 16 vCPUs (AMD EPYC).", "PBE0 band edges, in the primitive cell (6 atoms): 8 s on 32 vCPUs (AMD EPYC)."]}